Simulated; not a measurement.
{"formula": "Lu2(CN2)3", "space_group": "R32", "property": "Raman spectrum", "method": {"name": "harmonic modes at Γ, from force constants, Born charges and Raman tensors by perturbation theory in r²SCAN, with Placzek's formula for a powder's areas at 532 nm and 300 K, off resonance", "program": "The DFT code, with our own scripts for the modes, their symmetries and their areas", "known_error": "In our tests on 40 insulators, half of 110 measured Raman lines were met within 1.4%, and nine in ten within 7%; the line of largest area was the one that is measured strongest in 8 of 10 crystals (whose spectra we took from memory), and no efficiency was set against a measured one."}, "notes": ["Strongest means of largest area. Widths aren't calculated, and a narrow line may stand taller.", "Only a few kinds of bond are examined in naming a mode's motion, so it may also stretch others.", "Stability away from Γ wasn't calculated.", "The remaining notes are on the crystal's structure and ground state.", "A real form can lie above another if it is made at high pressure or temperature. DFT can also misrank two forms, as r²SCAN puts rutile above anatase, and hcp Co above bcc.", "The gap in r²SCAN is typically 20 to 30% too narrow, by our tests."], "caution": "Some of these results are doubtful; see the notes after them.", "values": {"lines_allowed_by_symmetry": 15, "strongest_line_cm-1": 172, "strongest_line_percent_of_area": 26, "strongest_line_efficiency_1e-9_per_cm_per_sr": 240, "total_efficiency_1e-9_per_cm_per_sr": 920, "lines": [{"frequency_cm-1": 97, "symmetry": "A1", "area_percent_of_strongest": 4, "kinetic_energy_and_motion": "Lu 94%"}, {"frequency_cm-1": 148, "symmetry": "E", "area_percent_of_strongest": 3, "kinetic_energy_and_motion": "Lu 96%"}, {"frequency_cm-1": 172, "symmetry": "E", "area_percent_of_strongest": 100, "kinetic_energy_and_motion": "N 91%; turns CN₂ groups"}, {"frequency_cm-1": 211, "symmetry": "A1", "area_percent_of_strongest": 10, "kinetic_energy_and_motion": "N 89%; turns CN₂ groups"}, {"frequency_cm-1": 227, "symmetry": "E", "area_percent_of_strongest": 2, "kinetic_energy_and_motion": "N 62%, C 20%, Lu 18%; shifts CN₂ groups"}, {"frequency_cm-1": 307, "symmetry": "E", "area_percent_of_strongest": 41, "kinetic_energy_and_motion": "N 64%, C 30%; shifts CN₂ groups"}, {"frequency_cm-1": 317, "symmetry": "E", "area_percent_of_strongest": 78, "kinetic_energy_and_motion": "N 82%, C 16%; stretches Lu–N"}, {"frequency_cm-1": 341, "symmetry": "A1", "area_percent_of_strongest": 10, "kinetic_energy_and_motion": "N 69%, C 27%; shifts CN₂ groups"}, {"frequency_cm-1": 373, "symmetry": "E", "area_percent_of_strongest": 34, "kinetic_energy_and_motion": "N 79%, C 17%; shifts CN₂ groups"}, {"frequency_cm-1": 632, "symmetry": "E", "area_percent_of_strongest": 4, "kinetic_energy_and_motion": "C 66%, N 34%; bends CN₂ groups"}, {"frequency_cm-1": 679, "symmetry": "E", "area_percent_of_strongest": 2, "kinetic_energy_and_motion": "C 62%, N 38%; bends CN₂ groups"}, {"frequency_cm-1": 700, "symmetry": "A1", "area_percent_of_strongest": 1, "kinetic_energy_and_motion": "C 62%, N 38%; bends CN₂ groups"}, {"frequency_cm-1": 1360, "symmetry": "E", "area_percent_of_strongest": 12, "kinetic_energy_and_motion": "N 100%; stretches C–N symmetrically"}, {"frequency_cm-1": 1379, "symmetry": "A1", "area_percent_of_strongest": 77, "kinetic_energy_and_motion": "N 100%; stretches C–N symmetrically"}, {"frequency_cm-1": 2077, "symmetry": "E", "area_percent_of_strongest": 8, "kinetic_energy_and_motion": "C 71%, N 28%; stretches C–N antisymmetrically"}], "optical_modes_by_where_symmetry_allows_them": {"Raman": "5A1", "infrared": "5A2", "Raman and infrared": "10E"}, "mean_electronic_permittivity": 3.65}, "structure": {"cell": {"a": 6.223, "c": 14.921}, "sites": [["Lu", "6c", 0, 0, 0.173], ["C", "9d", 0.2865, 0, 0], ["N", "18f", 0.0059, 0.4287, 0.5915]], "relaxed_in": "r²SCAN", "starting_structure": "a calculated one from the Materials Project"}, "ground_state": {"method": "r²SCAN", "program": "dft", "energy_above_hull_meV_per_atom": 47, "magnetic_order": "none"}, "notes_on_the_results": {"notes": ["The line at 317 cm⁻¹ is 78% as strong as the strongest, so the calculation's error could make them change places.", "Polar modes are given at their transverse frequencies, with only the Raman area that is scattered within about 15 cm⁻¹ of those. Their longitudinal and oblique waves scatter at other frequencies, up to 2267 cm⁻¹, and are left out of the lines, the total and the shares.", "The remaining notes are on the crystal's structure and ground state.", "The crystal lies 47 meV per atom above another structure of this formula, a measured one (COD 4306067) in space group R-3c."]}, "run_times": {"this_property": ["r²SCAN DFPT Γ-point phonons, permittivity and Born charges with their ground state (11 atoms, 4×4×4 k-mesh, further k-points of its own for the field's response): 28 s on 16 vCPUs (Intel Xeon).", "r²SCAN DFPT Raman tensors and χ⁽²⁾ with their ground state (11 atoms, 3×3×3 k-mesh, further k-points of its own for the field's response): 28 s on 16 vCPUs (Intel Xeon).", "Together these used 15 vCPU-minutes."]}}